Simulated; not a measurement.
{"formula": "SrThF6", "space_group": "Fm-3m", "property": "Bader charges", "method": {"name": "r²SCAN, with Bader's analysis of the density", "program": "our DFT code", "known_error": "In our tests on over 100 crystals, our DFT code's and VASP's mean charges of an element differed by 0.01 e in the median, and by about 0.3 e at most, in perchlorates, where our DFT code's match a calculation with all the electrons."}, "notes": ["A Bader charge is not an oxidation state: in a salt it's usually smaller, and in an alloy it also counts how the atoms share the space.", "Our own script averages the atoms' charges, and gives any maximum of the density on a bond between two like atoms of a non-metal or metalloid to those atoms.", "The values leave out spin–orbit coupling.", "The remaining notes are on the crystal's structure and ground state.", "The gap of a halide in r²SCAN is typically 25 to 35% too narrow, by our tests.", "With spin–orbit coupling a gap in r²SCAN is usually too narrow, so it needn't be nearer the real one than the gap without."], "caution": "The crystal's structure or ground state is in some doubt; see the notes after the results.", "structure": {"cell": {"a": 9.311}, "sites": [["Sr", "4a", 0, 0, 0], ["Th", "4b", 0.5, 0.5, 0.5], ["F", "24e", 0.2596, 0, 0]], "relaxed_in": "r²SCAN", "starting_structure": "a calculated one from the Alexandria database"}, "values": {"mean_charges_e": {"Sr": 1.76, "Th": 3.02, "F": -0.8}, "mean_basin_volumes_Å3": {"Sr": 17.9, "Th": 18.8, "F": 19.1}}, "ground_state": {"method": "r²SCAN", "program": "our DFT code", "energy_above_hull_meV_per_atom": 153, "magnetic_order": "none"}, "notes_on_the_results": {"notes": ["The basins leave out 25% of the cell, where the density is under 0.001 electrons per bohr³.", "The remaining notes are on the crystal's structure and ground state.", "The crystal lies 153 meV per atom above another structure of this formula, one from our own calculations in space group Cmmm."]}, "run_times": {"this_property": ["Our DFT code, r²SCAN single point with Bader charges (8 atoms, 6×6×6 k-mesh): 13 s on 4 vCPUs (Intel Xeon)."]}}